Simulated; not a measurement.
{"formula": "CuScAs2O7", "space_group": "C2", "property": "Seebeck coefficient against doping and temperature", "of": {"carriers": "electrons"}, "method": {"name": "Boltzmann equation at a constant relaxation time, on HSE06's bands with spin–orbit coupling, as our own script fitted them to its levels and r²SCAN's", "program": "The DFT code and BoltzTraP2 26.3.1", "known_error": "In our tests on 16 doped crystals with gaps under 1 eV in r²SCAN, it missed 66 measured coefficients by 20 μV/K in the median, and nine in ten by under 70."}, "notes": ["BoltzTraP2 interpolated the bands from 218 k-points that symmetry leaves distinct, and misses further points near the edges by about 1 meV.", "Each mass is that of one parabolic band with as many electrons and the same conductivity or Seebeck coefficient.", "The values without an axis are for grains of all orientations side by side. In so low a symmetry the axes are the conductivity's principal ones, which are found anew at each doping and temperature.", "While one sign of carrier conducts, the coefficient depends on how the relaxation time changes with energy, and not on its length. The second set of values has scattering in proportion to the density of states, which in doped crystals missed measurements by more, nearly always falling short, and sometimes had the wrong sign.", "The highest power factor is sought among the dopings of 10¹⁷ to 10²¹ per cm³ that give the coefficient the carriers' own sign, and leave the Fermi level within 0.5 eV of the gap.", "Doping only moves the Fermi level in the static crystal's bands, which is crude at 10²¹ per cm³. Phonon drag and polarons are left out, and whether the crystal can be so doped or so heated isn't calculated.", "The remaining notes are on the crystal's structure and ground state.", "r²SCAN binds monovalent Cu in oxides too weakly against divalent Cu and the metal, by about 0.1 eV for each Cu atom in our test against measurement. So it makes Cu₂O unstable against CuO and Cu, though the real one is stable.", "r²SCAN puts Cu's and Ag's filled d levels too high, so such a compound's gap is typically 0.8 to 1.5 eV too narrow, and can close."], "caution": "Some of these results are doubtful; see the notes after them.", "values": {"net_doping_per_cm3": [1e+18, 1e+19, 1e+20, 1e+21], "seebeck_coefficient_microvolt_per_K": {"300 K": [-393, -204, -64, null], "600 K": [-484, -289, -117, null], "900 K": [-538, -341, -159, null]}, "seebeck_coefficient_with_scattering_by_density_of_states_microvolt_per_K": {"300 K": [-342, -160, -39, null], "600 K": [-434, -240, -79, null], "900 K": [-485, -289, -112, null]}, "seebeck_coefficient_by_axis_microvolt_per_K": {"best conducting": {"300 K": [-394, -204, -65, null], "600 K": [-485, -290, -119, null], "900 K": [-540, -343, -161, null]}, "second": {"300 K": [-393, -204, -64, null], "600 K": [-484, -289, -117, null], "900 K": [-537, -341, -158, null]}, "third": {"300 K": [-393, -204, -63, null], "600 K": [-483, -288, -116, null], "900 K": [-536, -339, -157, null]}}, "conductivity_over_relaxation_time_1e18_per_ohm_m_s": {"300 K": [0.06, 0.6, 5.7, null], "600 K": [0.058, 0.58, 5.5, null], "900 K": [0.056, 0.55, 5.3, null]}, "conductivity_over_relaxation_time_by_axis_1e18_per_ohm_m_s": {"best conducting": {"300 K": [0.068, 0.67, 6.4, null], "600 K": [0.065, 0.65, 6.3, null], "900 K": [0.063, 0.63, 6.1, null]}, "second": {"300 K": [0.061, 0.61, 5.8, null], "600 K": [0.059, 0.59, 5.6, null], "900 K": [0.057, 0.56, 5.4, null]}, "third": {"300 K": [0.052, 0.51, 4.8, null], "600 K": [0.049, 0.49, 4.7, null], "900 K": [0.047, 0.47, 4.5, null]}}, "fermi_level_above_the_conduction_band_bottom_eV": {"300 K": [-0.05, 0.02, 0.16, null], "600 K": [-0.16, -0.03, 0.15, null], "900 K": [-0.29, -0.11, 0.12, null]}, "conductivity_mass_in_electron_masses": {"300 K": [0.47, 0.47, 0.5, null], "600 K": [0.49, 0.49, 0.51, null], "900 K": [0.51, 0.51, 0.53, null]}, "seebeck_mass_in_electron_masses": {"300 K": [0.46, 0.46, 0.47, null], "600 K": [0.47, 0.47, 0.47, null], "900 K": [0.47, 0.47, 0.48, null]}, "highest_power_factor_over_relaxation_time_1e10_W_per_m_K2_s": {"300 K": 2.8, "600 K": 7.7, "900 K": 14}, "doping_at_that_power_factor_per_cm3": {"300 K": 3e+19, "600 K": 8e+19, "900 K": 1e+20}, "seebeck_coefficient_at_that_power_factor_microvolt_per_K": {"300 K": -133, "600 K": -134, "900 K": -141}, "gap_of_these_bands_eV": 2.11}, "structure": {"cell": {"a": 6.86, "b": 8.476, "c": 4.922, "beta": 103.93}, "sites": [["Cu", "2a", 0, 0, 0], ["Sc", "2a", 0, 0.6251, 0], ["As", "4c", 0.2104, 0.2865, 0.4104], ["O", "2b", 0, 0.2044, 0.5], ["O", "4c", 0.1155, 0.8075, 0.2853], ["O", "4c", 0.1559, 0.4624, 0.2656], ["O", "4c", 0.246, 0.1485, 0.1795]], "relaxed_in": "r²SCAN", "starting_structure": "a calculated one from the Open Quantum Materials Database"}, "ground_state": {"method": "r²SCAN", "program": "dft", "energy_above_hull_meV_per_atom": 60, "magnetic_order": "none"}, "notes_on_the_results": {"notes": ["The bands are r²SCAN's, corrected by a fit to HSE06's own levels at 44 k-points. Near the edges the fit misses a point that is left out of it by about 1 meV, on average.", "The bands have a gap of 2.11 eV, against a gap of 0.56 eV in r²SCAN with spin–orbit coupling.", "Within 0.3 eV of their bottom, the conduction bands have minima at Γ (one valley).", "A null Seebeck coefficient at one doping is where the Fermi level would lie over 0.5 eV beyond the gap, which wasn't calculated."]}, "run_times": {"this_property": ["r²SCAN+SOC single point with band energies, 5 runs (11 atoms, 144 k-points): from 22 s (bands at 14 k-points) to 51 s (bands at 121 k-points) on 16 vCPUs (Intel Xeon), summing to 3.1 min.", "Gaussian-process model of a hybrid's correction to the bands, 3 runs: 1 to 3 s each on 4 vCPUs (AMD EPYC), summing to 6 s.", "HSE06+SOC single point with band energies, 2 runs (11 atoms, 36 k-points, light settings): 91 s (bands at 12 k-points) and 3.5 min (bands at 18 k-points) on 16 vCPUs (Intel Xeon).", "BoltzTraP2, band interpolation and Boltzmann transport (11 atoms, 12 bands, 218 irreducible k-points): 10 s on 4 vCPUs (AMD EPYC).", "BoltzTraP2, band interpolation and search for valleys (11 atoms, 12 bands, 218 irreducible k-points): 3 s on 4 vCPUs (AMD EPYC).", "Together these used 2.2 vCPU-hours."]}}